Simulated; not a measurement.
{"formula": "CaRuGa5", "space_group": "P4/mmm", "property": "plasma frequency and Fermi velocity", "method": {"name": "r²SCAN", "program": "The DFT code and BoltzTraP2 26.3.1", "known_error": "In our tests on 28 metals, its plasma frequencies missed the measured ones by 13% in the median and were mostly too high, most of all in the magnets Fe and FeSn, at 1.7 and 2.6 times the measured."}, "notes": ["BoltzTraP2 interpolated the bands from 990 irreducible k-points. The sums over the Fermi surface are at 300 K, without spin–orbit coupling. The plasma frequency is Drude's, unscreened. All electrons are taken to have one mean free path λ, which isn't calculated. Correlations that make electrons heavier are left out."], "structure": {"cell": {"a": 4.329, "c": 6.8}, "sites": [["Ca", "1a", 0, 0, 0], ["Ru", "1b", 0, 0, 0.5], ["Ga", "1c", 0.5, 0.5, 0], ["Ga", "4i", 0, 0.5, 0.3049]], "relaxed_in": "r²SCAN", "starting_structure": "a calculated one from the Alexandria database"}, "values": {"plasma_frequency_eV": 4.69, "rms_fermi_velocity_1e5_m_per_s": 6.12, "resistivity_times_mean_free_path_1e-16_ohm_m2": 15.3, "lowest_plasma_frequency_eV": 4.57, "highest_plasma_frequency_eV": 4.75, "resistivity_times_mean_free_path_along_best_axis_1e-16_ohm_m2": 14.4, "resistivity_times_mean_free_path_along_worst_axis_1e-16_ohm_m2": 17.5}, "ground_state": {"method": "r²SCAN", "program": "dft", "energy_above_hull_meV_per_atom": 124, "magnetic_order": "none"}, "notes_on_the_results": {"notes": ["The plasma frequency is 4.75 eV in the ab plane and 4.57 along c, with a root mean square of 4.69. On their own k-mesh, these sums have 0.41 states per eV and atom at the Fermi level.", "The resistivity times λ is 14.4 × 10⁻¹⁶ Ω m² in the ab plane and 17.5 along c, with a harmonic mean of 15.3."]}, "run_times": {"this_property": ["r²SCAN single point with band energies, 2 runs (7 atoms, 384 k-points): 14 s (bands at 72 k-points) and 15 s (bands at 165 k-points) on 4 vCPUs (Intel Xeon).", "r²SCAN single point with band energies, 5 runs (7 atoms, 384 k-points): from 6 s to 13 s (both of those: bands at 320 k-points) on 16 vCPUs, summing to 52 s.", "BoltzTraP2, band interpolation and Boltzmann transport, 4 runs (7 atoms, 5 bands): from 10 s (72 irreducible k-points) to 15 s (990 irreducible k-points) on 4 vCPUs (AMD EPYC), summing to 46 s.", "Together these used 19 vCPU-minutes."]}}